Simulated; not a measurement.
{"defect": "a dangling bond on Si, backed by three O", "passivant": "Cl", "place": "3.1 Å into the amorphous SiO₂ from interface 1, Si(001) under SiO₂", "stack": "SiO₂ on Si(001)", "series": ["one dangling bond's passivants (at H139, a dangling bond on Si, backed by three O) in a stack of SiO₂ on Si(001), by the passivant", "Cl on the dangling bonds in a stack of SiO₂ on Si(001)"], "model": "The clean cell has 258 atoms and is 12.2 × 12.2 Å in the plane. It repeats 18 Å of Si and 12 Å of amorphous SiO₂, with no vacuum. In the plane the Si has r²SCAN's lattice constant (a = 5.444 Å). The film is one small, fully bonded network of about 2.3 g/cm³, which stands in for the glass. The channel's atoms with one, two and three bonds to O number 2, 6 and 2 at interface 1, and 4, 5 and 2 at interface 2. The cell is one of 48 networks that were annealed by switching bonds under a model of springs, with six H atoms on chosen sorts of site. The learned potential PET-MAD relaxed the lowest, and r²SCAN chose among eight for a low energy, a clean gap, a small field in the channel and a usual density. The cell was aged until 47 anneals and pushes with PET-MAD proposed nothing that r²SCAN put 0.01 eV lower. r²SCAN then relaxed its atoms and its period. A real interface has many local structures, and this is only one.", "method": "Plane-wave PAW DFT in our DFT code, with waves that fade out about a cutoff of 510 eV and end at 561, the one k-point (¼, ¼, ¼) and 0.01 eV of Gaussian smearing. The meta-GGA r²SCAN and the screened hybrid HSE06 each relaxed all the atoms, at a fixed lattice. The learned potential PET-MAD, which knows no charge, relaxed 12 starts of the bare defect and 38 with the passivant, and proposed their forms. Rough neutral single points, and then the relaxed states' orbitals, suggested which charges could be stable with the Fermi level between about -1.6 and 2.7 eV on HSE06's scale below. No charge past ±4 was tried, nor past ±2 in a cell that differs from the clean one only by an O atom or an added H. r²SCAN relaxed the likeliest forms, and any that were built by rule, with the charge +1, 0 or −1 when bare and 0 with the passivant. In each charge that the passivated one held, it also relaxed any new form among the lowest two that another learned potential found from those forms and 32 or more distortions. For the passivated defect that search had two rounds, whose starts and forms are counted together, repeats included. The second had more and other distortions, and handed up to twice as many forms to r²SCAN. HSE06 relaxed the lowest of them, and further starts. Each charge's lowest state was then solved again with a free spin and a search for lower electronic states. A charge counts only if it stays at the defect, and its periodic images are removed by this study's own solution of Komsa and Pasquarello's model for layered dielectrics. The single points are only of the charges that HSE06 holds. So small a cell can't show a shallow level. A layer's band edges are calculated apart, in the same functional on a k-mesh, and lined up by the potential at its inner atoms. They are the bulk material's, and lack a thin layer's confinement, though a monolayer's are those of the lone sheet. A crystal's have r²SCAN's shift from spin–orbit coupling, which nothing else has, and a glass's lie in the tails of its bands. No energy has vibrations or temperature.", "known_errors": "Against 10 measured activation energies of H₂'s reaction with dangling bonds and of the H's loss, with zero-point terms, HSE06 was 0.35 eV off on average (16% of their size). That missed our marks, but beat predicting no change between like cases. The others' mean misses were: HISS 0.36 eV (17%), r²SCAN 0.39 eV (18%). At the Si and Ge of a channel, its barriers counted from H₂ in the gas were on average 0.33 eV too low (21%), and its energies to free an H atom 0.48 eV too high (18%). Some of the measured barriers count from H₂ dissolved in the oxide, which could move that first error by 0.1 eV (6%) either way. Those are all in Si, SiGe, SiC or SiO₂, and no other material's, passivant's or step's energy was checked. r²SCAN's anharmonic X–H stretches were on average 2.6% from 12 measured ones, some of them on free surfaces. That failed our check, as it did no better between like cases than predicting no change. Against 10 measured levels of dangling bonds at Si and SiC under SiO₂, HSE06 was 0.58 eV off on average (28% of the gap). That failed our check, as it did no better between like cases than predicting no change. On Si its +1/0 levels were on average 0.31 eV too low (28%), and its 0/−1 levels 0.13 eV too high (12%). On SiC those of a C adatom over a second-layer C, which may not be the measured centre, were 2.01 eV too high (62%). Against 46 measured levels of main-group defects in bulk crystals, placed in the middle of such stacks' channels, HSE06 gave a value for 43, and was 0.13 eV off on average (7% of the gap). That missed our marks, but beat predicting no change between like cases. Against 24 measured levels of transition metals placed likewise, HSE06 was 0.18 eV off on average (13% of the gap). That passed our check. Against 9 measured levels in insulators, which are less surely assigned, HSE06 gave a value for 7, and was 0.54 eV off on average (8% of the insulator's calculated gap), mostly too low. That missed our marks, but beat predicting no change between like cases. Against 36 measured valence offsets at insulators, HSE06 was 0.73 eV off on average (36% of their size), mostly too low. That missed our marks, but beat predicting no change between like cases. HSE06's isotropic hyperfine couplings were a median of 22% from 9 measured ones. That missed our marks, but beat predicting no change between like cases. This stack's HSE06 barrier for holes from Si into amorphous SiO₂, as a mean over its interfaces, is 0.74 eV (17%) under the median of 4 laboratories' measurements. This stack's HSE06 barrier for electrons from the valence edge of Si into amorphous SiO₂, as a mean over its interfaces, is 0.49 eV (12%) under the median of 2 laboratories' measurements. A 4×4 k-mesh moved r²SCAN's formation energies of seven defects by up to 0.03 eV (about 1%) in a stack on Si that is 12 Å wide, and a Si vacancy's by 0.18 eV (about 5%) in one of 11 Å. The search for forms had one round unless the method says two, and it can miss a lower one, above all in a glass. After one round, a harder search put some charge over 0.1 eV lower in r²SCAN in 18 of 70 random defects, by 0.55 eV on average (19% of those formation energies) and up to 1.3. After two, a third round did so in 8 of 50 others, by 0.47 eV on average (23% of those formation energies) and up to 1.0. A state with fewer than two unpaired electrons had our DFT code's light search for lower electronic states, and its standard one lowered none of 180 such states. In 139 defects, VASP's r²SCAN levels on the same structures differed by 0.02 eV on average (0.8% of the first layer's HSE06 gap). In 73 cases drawn at random, a wider search from another seed found a passivated form over 0.1 eV lower in r²SCAN for 21, by up to 3.44 eV (74% of its binding energy). In 69 cases, VASP's r²SCAN binding energy on the same structures differed by 0.03 eV on average (0.5%).", "notes": ["The stack was built round an H atom at this site, so a larger passivant may have less room than one that was there as the insulator grew.", "In each charge the search preferred forms in which the passivant stays as a cap on that atom. One with other bonds can be lower.", "Bare: The defect may have further levels in its own layer's wider gap, since a charge whose orbital lies in the bands of Si can't be kept on it here.", "Bare: At a level outside the gap of Si, one of the two charges would in time give its carrier to those bands. It stays at the defect here, since this thin cell's gap is wider or its own atoms hold it.", "With the passivant: No other charge was run, as no form had an orbital at the defect that could take one in that range. This cell can't show a shallow level.", "With the passivant: The defect may have further levels in its own layer's wider gap, since a charge whose orbital lies in the bands of Si can't be kept on it here."], "conventions": "Edges, levels and orbitals count from each functional's own valence edge of Si, where that layer comes nearest to the bare defect. A built-in field makes that edge vary with depth, which moves any energy that changes the charge. A binding energy is what it takes to remove the passivant, and a reaction energy is negative where passivation gives energy off. An energy at an edge or at mid-gap has the Fermi level there in Si, and each defect in its lowest held charge. Atoms keep their numbers in the clean stack, added ones follow those, and z runs across the layers. Each near atom is at its periodic image nearest the defect, so a bond may cross the cell's edge. An IAO charge is an atom's charge in our DFT code's intrinsic atomic orbitals.", "band_edges_eV": {"HSE06": {"Si": {"valence": 0.0, "conduction": 1.13}, "amorphous SiO₂": {"valence": -3.65, "conduction": 3.82}}, "HISS": {"Si": {"valence": 0.0, "conduction": 1.41}, "amorphous SiO₂": {"valence": -4.15, "conduction": 4.39}}, "TASK": {"Si": {"valence": 0.0, "conduction": 1.0}, "amorphous SiO₂": {"valence": -3.45, "conduction": 5.05}}, "r²SCAN": {"Si": {"valence": 0.0, "conduction": 0.76}, "amorphous SiO₂": {"valence": -3.07, "conduction": 3.3}}, "G₀W₀ from HSE06, in the bulk crystal, on HSE06's scale, with no like correction to the defect's levels": {"known_error": "G₀W₀'s edges aren't shown to be better than the hybrids'. It has no vertex terms or vibrations, its gap of Si is 1.41 eV, or 26% over the 1.12 measured at room temperature, and a start from r²SCAN made seven crystals' gaps 6 to 15% narrower.", "Si": {"valence": -0.55, "conduction": 0.86}}}, "binding_energy_eV": {"against a free Cl atom": {"with both in charge 0": {"HSE06": 4.99, "HISS": 5.03, "r²SCAN": 5.1}, "at the valence edge": {"HSE06": 4.74, "HISS": 4.61, "r²SCAN": 5.1}, "at mid-gap": {"HSE06": 4.99, "HISS": 5.03, "r²SCAN": 5.1}, "at the conduction edge": {"HSE06": 4.99, "HISS": 5.03, "r²SCAN": 5.1}}}, "reaction_energy_at_mid-gap_eV": {"exchanging atoms with Cl₂ molecules": {"HSE06": -3.69, "HISS": -3.83, "r²SCAN": -3.8}, "from HCl, giving off 1/2 H₂": {"HSE06": -2.71, "HISS": -2.81, "r²SCAN": -2.83}}, "effect on the gap of Si": {"bare, it has a deep level in the gap; with the passivant, it is neutral across the gap": ["HSE06", "HISS"], "bare, it is neutral across the gap; with the passivant, it is neutral across the gap": ["r²SCAN"]}, "lowest_held_charges_as_the_Fermi_level_rises_through_that_gap": {"bare": {"HSE06": ["+1", "0"], "HISS": ["+1", "0"], "TASK": ["0"], "r²SCAN": ["0"]}, "passivated": {"HSE06": ["0"], "HISS": ["0"], "r²SCAN": ["0"]}}, "charge_transition_levels_eV": {"bare": {"+1/0": {"HSE06": 0.26, "HISS": 0.43, "TASK": -0.47, "r²SCAN": -0.15}, "0/−1": {"HSE06": 1.52, "HISS": 1.89, "TASK": 1.5, "r²SCAN": 1.3}}, "passivated": "No deep level was found."}, "agreement_of_the_functionals": {"spread_of_the_binding_energy_at_mid-gap": "0.11 eV, or 2% of HSE06's binding energy", "all_give_the_reaction_with_the_elements_one_sign": true, "all_give_one_effect_on_the_gap": false}, "bare_at_mid-gap_in_HSE06": [{"charge": "0", "net_spin_moment_mu_B": 1, "atoms": [{"atom": "Si138", "bonds_angstrom": {"O241": 1.62, "O177": 1.626, "O176": 1.65}, "bond_angles_degrees": [107.8, 108.0, 110.8], "iao_charge": 1.4, "iao_charge_in_the_clean_stack": 1.56}], "largest_move_of_a_host_atom_angstrom": {"within 5 Å": 0.02, "beyond": 0.01}, "hirshfeld_spins": {"Si138": 0.72}, "hyperfine_couplings_MHz": [{"atom": "Si138", "isotope": "Si-29", "isotropic": -1276.7, "principal_values": [-1395.9, -1217.4, -1216.9]}, {"atom": "O241", "isotope": "O-17", "isotropic": -103.3, "principal_values": [-119.1, -96.1, -94.8]}, {"atom": "O177", "isotope": "O-17", "isotropic": -98.4, "principal_values": [-112.1, -92.1, -91.0]}, {"atom": "O176", "isotope": "O-17", "isotropic": -78.4, "principal_values": [-100.7, -67.8, -66.8]}], "localised_orbitals": [{"eV": -0.97, "spin": "up", "filling": 1.0, "share_on_the_near_atoms": 0.77, "largest_shares": {"Si138": 0.51, "O176": 0.08}}], "included_correction_for_periodic_images_eV": 0.0}], "passivated_in_HSE06": [{"charge": "0", "net_spin_moment_mu_B": 0, "atoms": [{"atom": "Cl259", "bonds_angstrom": {"Si138": 2.034}, "iao_charge": -0.28}, {"atom": "Si138", "bonds_angstrom": {"O241": 1.599, "O177": 1.605, "O176": 1.623, "Cl259": 2.034}, "bond_angles_degrees": [106.7, 107.5, 109.7, 109.9, 110.2, 112.8], "iao_charge": 1.67, "iao_charge_in_the_clean_stack": 1.56}], "new_bonds_angstrom": {"Si138–Cl259": 2.03}, "largest_move_of_a_host_atom_angstrom": {"within 5 Å": 1.09, "beyond": 0.1}, "included_correction_for_periodic_images_eV": 0.0, "near_atoms_angstrom": {"Si138": [0.94, 0.29, 0.24], "Cl259": [-0.94, -0.29, -0.24], "O241": [1.68, -0.99, 0.85], "O177": [0.82, 1.44, 1.37], "O176": [1.7, 0.89, -1.06], "H141": [-0.69, -2.37, 0.72], "O140": [-0.71, -3.24, 1.12], "O256": [-1.29, 1.87, -2.72], "Si148": [2.03, 2.39, -1.67], "O247": [-1.78, 3.05, -0.44], "O182": [-0.22, -0.27, -3.58], "O207": [0.64, 3.25, -1.64], "Si167": [2.7, -1.88, 1.73], "Si157": [1.81, 2.22, 2.38], "Si166": [-0.97, 3.17, -1.84], "O183": [0.53, -2.68, -2.74], "O208": [3.32, 2.14, 1.79], "O232": [3.07, 3.13, -0.67], "O253": [4.19, -1.32, 1.44]}}], "run_times": ["r²SCAN relaxation in our DFT code, 8 runs (257 to 258 atoms): 66 to 279 s each on 16 vCPUs (AMD EPYC).", "search of the defect's forms with the learned potential PET-MAD, 3 runs (257 to 258 atoms): 223 to 551 s each on 16 vCPUs (AMD EPYC, Intel Xeon).", "r²SCAN single point with a search for lower states in our DFT code, 5 runs (257 to 258 atoms): 104 to 190 s each on 16 vCPUs (AMD EPYC).", "r²SCAN rough single points on the proposed forms in our DFT code, 3 runs (257 to 258 atoms): 17 to 67 s each on 16 vCPUs (AMD EPYC, Intel Xeon).", "HSE06 relaxation in our DFT code, 2 runs (258 atoms): 16 to 20 s each on one H100.", "HSE06 single point with a search for lower states in our DFT code, 4 runs (257 to 258 atoms): 34 to 40 s each on one H200.", "HSE06 relaxation in our DFT code, 3 runs (257 atoms): 20 to 23 s each on one H200.", "HISS single point with a search for lower states in our DFT code, 4 runs (257 to 258 atoms): 52 to 60 s each on one H200.", "TASK single point with a search for lower states in our DFT code, 2 runs (257 atoms): 14 to 22 s each on one H200.", "TASK single point with a search for lower states in our DFT code, 2 runs (257 to 258 atoms): 103 to 149 s each on 16 vCPUs (AMD EPYC).", "relaxations with a learned potential, and not DFT, 2 runs (258 atoms): 7 to 10 s each on one shared H100.", "HSE06 single point with a search for lower states in our DFT code (258 atoms): 36 s on one H100.", "HISS single point with a search for lower states in our DFT code (258 atoms): 50 s on one H100."]}